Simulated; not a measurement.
{"formula": "YZrFe4Si4", "space_group": "P4/mmm", "property": "orbital make-up of the electronic states", "method": {"name": "r²SCAN, with Löwdin's projections of the states", "program": "our DFT code", "known_error": "In our tests on 61 crystals, our DFT code and VASP agreed within 0.05 eV on a centre and 1 point on a share nine times in ten, but another choice of orbitals often changes a share by 10 to 60% of itself, and typically moves a centre by 0.1 eV, or by 0.3 for an early metal's d and 0.7 for a metal's p."}, "notes": ["Our DFT code projects the states on free atoms' orbitals, made orthogonal by Löwdin's method, and our own script averages over energy, so counts and shares are approximate.", "A shell's centre is the mean energy of the middle 80% of its filled states, over all its element's atoms, and its marks are the means around their 10% and 90% points. Its count includes its share of the bonds, so a formally empty shell has one too.", "Energies are from the Fermi level, and states are counted down to −12 eV, or −17 for Y 4d, Zr 4d and Si 3p. A shell may have gaps between its marks, so its centre is a mean and needn't be a level. Weight in a distant band can pull a mark far out, and the centre too.", "Densities of states are of both spins, and are converged to about 5%, except beside narrow peaks and in dips. Those at the Fermi level are averaged over about 0.1 eV, so beside a steep edge they take in its tail.", "The rest of the states lies in shells that aren't named, such as most elements' outer s, or in no orbital, as between the atoms. Most metals' empty p shells aren't projected on, so their neighbours' counts and shares take in part of that weight.", "The d shell of Y is wide enough to take in part of the neighbours' states, so its weight in the filled states and at the Fermi level can be too high.", "The remaining notes are on the crystal's structure and ground state.", "r²SCAN puts the magnetic metals Cr, Fe and Co too low in energy beside many of their compounds, so one that has been made can seem unstable, most of all where that element is among its competing phases.", "r²SCAN can give a metal moments that are too large, or that the real one lacks, and can choose the wrong order."], "values": {"filled_shells": {"Y 4d": {"electrons_per_atom": 2.4, "centre_eV": -2.98, "lower_mark_eV": -8.3, "upper_mark_eV": -0.5}, "Zr 4d": {"electrons_per_atom": 3.2, "centre_eV": -2.69, "lower_mark_eV": -7.0, "upper_mark_eV": -0.6}, "Fe 3d": {"electrons_per_atom": 6.8, "centre_eV": -2.96, "lower_mark_eV": -4.8, "upper_mark_eV": -1.0}, "Si 3p": {"electrons_per_atom": 3.2, "centre_eV": -3.85, "lower_mark_eV": -6.8, "upper_mark_eV": -1.4}}, "states_at_the_fermi_level_per_eV_per_atom": 0.34, "mean_states_per_eV_per_atom_in_ranges_from_the_fermi_level": {"−1.5 to 0 eV": 0.57, "−0.3 to 0 eV": 0.32, "0 to 0.3 eV": 0.45, "0 to 1.5 eV": 0.7}, "shares_at_the_fermi_level_percent": {"Fe 3d": 56, "Si 3p": 13, "Zr 4d": 13, "Y 4d": 11, "the rest": 8}, "states_at_the_fermi_level_per_eV_per_atom_of_its_element": {"Y 4d": 0.38, "Zr 4d": 0.43, "Fe 3d": 0.48, "Si 3p": 0.11}}, "structure": {"cell": {"a": 3.769, "c": 10.509}, "sites": [["Y", "1a", 0, 0, 0], ["Zr", "1d", 0.5, 0.5, 0.5], ["Fe", "4i", 0, 0.5, 0.2537], ["Si", "2g", 0, 0, 0.3901], ["Si", "2h", 0.5, 0.5, 0.1146]], "relaxed_in": "r²SCAN", "starting_structure": "a calculated one, made by putting other elements into a structure from the Materials Project or the Crystallography Open Database and relaxing it with the learned potential PET-OMat"}, "ground_state": {"method": "r²SCAN", "program": "our DFT code", "energy_above_hull_meV_per_atom": 15, "magnetic_order": "ferromagnetic"}, "notes_on_the_results": {"notes": ["Within 1.5 eV of the Fermi level the density of states, per eV and atom and averaged over about 0.1 eV, is highest (1.13) at +0.80 eV. It stays above half of that from +0.28 to +1.08 eV. Within 1.5 eV of the Fermi level it is lowest (0.32) at −0.25 eV."]}, "run_times": {"this_property": ["Our DFT code, r²SCAN single point with density of states (10 atoms, 400 k-points, 2,023-point k-mesh for the density of states, spin-polarised): 35 s on 16 vCPUs (AMD EPYC)."]}}